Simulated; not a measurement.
{"film": "amorphous Ga–Zn oxide (Ga:Zn = 5:1)", "defect": "one added H", "method": "Plane-wave PAW DFT in VASP 6.6.1, with the potentials In_d, Ga_d_GW, Zn, O and H, at 450 eV, in a periodic amorphous cell of about 72 metal atoms, made self-consistent at the one k-point (¼, ¼, ¼). Each run begins with a rough one in PBEsol, which in a charged cell gives a BRMIX warning, as it starts from neutral atoms. Every run is a single point at a structure that r²SCAN relaxed in our DFT code, in a cell that a learned potential had quenched. A defect's structure is a minimum from a search about one site. It needn't be the lowest there, nor its charge the stable one. The cell has one defect for about 100 O, and a uniform background cancels any charge. Its O are matched to the perfect film's by the least movement, which also names any vacant site, and a distance from the defect is from the nearest of that site and its H. The O K edge is the absorption of X-rays by one O's 1s electron, in the dipole approximation, as the mean of three polarisations. The cell is made self-consistent, without spin, with a whole 1s electron or half of one taken from that O and from the cell, in the meta-GGA r²SCAN or LAK. With that density held, the empty levels are found at four special k-points. A line's energy is its level, plus the cost in total energy of the whole hole in the same functional, plus one constant for each method, which puts crystalline ZnO's highest peak at 537.6 eV, the median of seven published spectra, which span 1.1 eV. Lines are Gaussians, 1 eV wide at half height, and there are no vibrations or excitations of a second electron. Everything is for 528 to 548 eV. The edge is where the cross-section first reaches 0.25 Mb, the mean energy is weighted by it, and a peak is a maximum that stands out by 3% of the highest. An initial-state shift is the depth of r²SCAN's 1s level with no hole, less the mean in the perfect cell. For that, the levels of the half of the atoms that lie furthest from the defect are aligned with the perfect cell's. The O is the hydroxyl's, or at a vacancy the one within 4 Å whose level the vacancy changes most, up or down. It's compared with the O at the same site of the perfect film. A film's spectrum would be the mean over all its O. The initial-state shifts aren't corrected for the charged defect's periodic images or background. In, Ga and Zn count as bonded to O within 2.65, 2.35 and 2.5 Å, and to H within 2.45, 2.2 and 2.25, and H to O within 1.3.", "film's_making": "The film is modelled by 8 cubic, periodic and stoichiometric cells of 174 atoms, with no surface and no hydrogen of their own. A learned potential cooled each from a melt, at 10 K/ps from 1,900 to 700 K, at no pressure. r²SCAN relaxed the cells to zero pressure, though a cube keeps a shear stress of about 1 GPa, and aged them: it put a vacancy (neutral, and +2) or a proton at each O, or a hydride beside each metal atom, relaxed, undid that and relaxed again, and kept any form that was over 0.04 eV lower with no O–O or metal–metal bond. A wider search can still find lower ones. A sputtered or ALD film isn't made so, and its structure may differ.", "known_errors": "At three sites in r²SCAN with a whole hole, a 3×3×3 mesh in place of the four k-points changed the cross-section by 1% on average, and moved the edge and peaks by at most 0.1 eV, though a faint peak can come or go. No larger cell was tried, and no second code has repeated a spectrum.", "lab_check": "Six measured peaks of crystalline β-Ga₂O₃, In₂O₃ and Mg(OH)₂ were compared with our nearest ones. On the scale that we had fixed beforehand, from the highest peaks of ZnO and MgO, r²SCAN's with a whole hole were 1.0 eV off on average, or 30% of the peaks' spacing, which misses our bar of 15%. That matched different peaks of MgO, so after seeing the spectra we set the scale here on ZnO alone. On it the miss is 0.5 eV (15%) with a whole hole in either functional, which is no fresh test. Half a hole does as well on the oxides, but gives no separate first peak in the hydroxide. The heights weren't checked, and we found no measured spectrum of a film like these or of a defect.", "series": "O K edges: added H atoms in amorphous Ga–Zn oxide (Ga:Zn = 5:1)", "cell": {"name": "cell 2, site 131", "atoms_with_no_defect": "Ga60 Zn12 O102", "side_Å": 12.89, "film's_density_g/cm³": 5.2}, "charge": "+1", "hydrogen_is": "a hydroxyl", "atoms_within_4_Å_of_the_defect_or_described_below,_by_their_numbers_in_this_cell,_xyz_in_Å": "H 174: 0.00 0.00 0.00; O 109: 0.12 -0.84 -0.48; O 102: -0.75 1.47 1.27; Ga 30: -1.27 -2.11 0.03; Ga 53: 1.88 -1.70 -0.14; Zn 64: -0.60 -0.10 2.57; O 94: -1.81 -1.39 1.61; Zn 60: 0.71 0.99 -2.67; O 173: 1.90 1.77 -1.46; Ga 11: -2.33 1.98 0.33; O 103: 0.94 -2.71 1.32; O 159: 2.60 -0.77 -1.63; O 87: -2.76 1.10 -1.25; O 91: -2.35 -1.95 -1.57; O 167: 3.13 -1.31 1.22; O 169: 0.98 -0.71 3.48; O 131: -1.06 1.42 -3.35; Ga 41: -0.67 3.11 2.14; Ga 5: 1.99 -2.00 2.61; Ga 0: 3.53 0.81 -1.31; Ga 3: -3.42 -0.46 -1.90; O 166: -0.80 -3.85 -0.30", "O": "atom 109", "is": "a hydroxyl's O", "neighbours_(and_how_many_O_each_metal_has)": "Ga at 1.95 Å (4 O), Ga at 1.99 Å (5 O); H at 0.977 Å", "from_the_defect_Å": 0.98, "in_the_perfect_film": "Ga at 1.86 Å (4 O), Ga at 1.89 Å (5 O), Zn at 2.04 Å (4 O)", "moved_from_there_Å": 0.28, "initial-state_shift_in_r²SCAN_eV": 1.19, "of_which_the_change_from_the_perfect_film_eV": 1.48, "absorption_in_the_perfect_film": {"cross-section_in_Mb_at_every_0.5_eV_from_528_eV": {"r²SCAN, whole hole": "0.00 0.00 0.00 0.00 0.00 0.00 0.00 0.02 0.09 0.25 0.57 1.01 1.23 1.17 1.03 0.96 0.88 0.79 0.81 0.79 0.72 0.58 0.49 0.52 0.58 0.63 0.58 0.50 0.47 0.46 0.42 0.38 0.35 0.31 0.27 0.25 0.26 0.26 0.28 0.32 0.35", "r²SCAN, half a hole": "0.00 0.00 0.00 0.00 0.00 0.00 0.02 0.05 0.11 0.22 0.41 0.68 0.93 1.05 1.14 1.16 1.03 0.94 0.99 1.09 0.98 0.73 0.63 0.66 0.76 0.81 0.75 0.69 0.63 0.59 0.56 0.51 0.43 0.36 0.32 0.31 0.29 0.29 0.32 0.36 0.40", "LAK, whole hole": "0.00 0.00 0.00 0.00 0.00 0.00 0.00 0.03 0.11 0.29 0.64 1.05 1.20 1.12 1.01 0.95 0.85 0.78 0.79 0.75 0.67 0.54 0.48 0.51 0.55 0.57 0.53 0.47 0.46 0.45 0.42 0.38 0.34 0.29 0.26 0.25 0.26 0.26 0.29 0.32 0.35"}, "peaks_in_eV_(and_Mb)": {"r²SCAN, whole hole": "534.1 (1.23), 540.5 (0.63)", "r²SCAN, half a hole": "535.3 (1.17), 537.5 (1.10), 540.4 (0.82)", "LAK, whole hole": "534.0 (1.20), 540.5 (0.57)"}, "edge_eV": {"r²SCAN, whole hole": 532.49, "r²SCAN, half a hole": 532.59, "LAK, whole hole": 532.41}, "mean_energy_eV": {"r²SCAN, whole hole": 538.4, "r²SCAN, half a hole": 538.84, "LAK, whole hole": 538.34}}, "absorption_with_the_defect": {"cross-section_in_Mb_at_every_0.5_eV_from_528_eV": {"r²SCAN, whole hole": "0.00 0.00 0.00 0.00 0.00 0.00 0.00 0.00 0.00 0.00 0.04 0.12 0.23 0.48 0.93 1.30 1.34 1.23 1.14 1.22 1.15 1.06 1.15 1.01 0.72 0.53 0.47 0.46 0.45 0.46 0.48 0.45 0.42 0.42 0.38 0.34 0.34 0.34 0.31 0.29 0.30", "r²SCAN, half a hole": "0.00 0.00 0.00 0.00 0.00 0.00 0.00 0.00 0.00 0.00 0.02 0.07 0.16 0.33 0.58 0.82 0.98 0.99 0.92 0.89 0.92 1.02 1.32 1.65 1.43 1.03 0.83 0.73 0.70 0.68 0.64 0.57 0.55 0.54 0.47 0.45 0.45 0.42 0.37 0.34 0.32", "LAK, whole hole": "0.00 0.00 0.00 0.00 0.00 0.00 0.00 0.00 0.00 0.01 0.06 0.16 0.25 0.49 0.93 1.29 1.33 1.26 1.15 1.16 1.10 1.02 1.09 0.96 0.68 0.51 0.45 0.43 0.43 0.45 0.47 0.45 0.43 0.41 0.38 0.35 0.34 0.34 0.32 0.29 0.29"}, "peaks_in_eV_(and_Mb)": {"r²SCAN, whole hole": "535.8 (1.36), 537.6 (1.23), 539.0 (1.15)", "r²SCAN, half a hole": "536.3 (1.00), 539.5 (1.65)", "LAK, whole hole": "535.8 (1.34), 539.0 (1.09)"}, "edge_eV": {"r²SCAN, whole hole": 534.05, "r²SCAN, half a hole": 534.29, "LAK, whole hole": 533.98}, "mean_energy_eV": {"r²SCAN, whole hole": 539.3, "r²SCAN, half a hole": 540.14, "LAK, whole hole": 539.27}}, "change_from_the_perfect_film_eV": {"edge": {"r²SCAN, whole hole": 1.56, "r²SCAN, half a hole": 1.71, "LAK, whole hole": 1.57}, "mean energy": {"r²SCAN, whole hole": 0.9, "r²SCAN, half a hole": 1.31, "LAK, whole hole": 0.93}}, "run_times": ["r²SCAN ground state, with core levels and field gradients, in VASP, 2 runs (174 to 175 atoms): 487 to 493 s each on 16 vCPUs (Intel Xeon).", "r²SCAN single point with a core hole, and its absorption at that density, in VASP, 2 runs (174 to 175 atoms): 2,030 to 2,252 s each on 16 vCPUs (AMD EPYC).", "r²SCAN single point with half a core hole, and its absorption at that density, in VASP, 2 runs (174 to 175 atoms): 1,434 to 3,485 s each on 16 vCPUs (AMD EPYC).", "LAK single point with a core hole, and its absorption at that density, in VASP, 2 runs (174 to 175 atoms): 1,541 to 2,134 s each on 16 vCPUs (Intel Xeon).", "LAK ground state, with core levels and field gradients, in VASP, 2 runs (174 to 175 atoms): 748 to 766 s each on 16 vCPUs (AMD EPYC)."]}